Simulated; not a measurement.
{"formula": "Am2(CO3)2(C2O4)·2H2O", "space_group": "Amm2", "property": "band gap", "method": {"name": "HSE06, without phonons or spin–orbit coupling", "program": "our DFT code", "known_error": "We have no test on such magnets, and in our tests on four magnetic dioxides of actinides HSE06 missed the measured gap by 0.3 eV on average."}, "notes": ["The least direct gap is taken within one spin.", "With americium this gap may depend on the code: in our one test, of its diiodide, VASP's was 0.4 eV narrower than our DFT code's.", "Spin–orbit coupling, which is left out, splits a partly filled f shell, and may change this gap markedly.", "Coordinates of k are in the reciprocal axes of the conventional cell.", "The remaining notes are on the crystal's structure and ground state.", "Nearly all the compounds of Am from which the hull is built are copies of like elements' compounds, so a missing competing phase is likelier than usual.", "A partly filled 5f shell has several states in r²SCAN, and a calculation can end in one that is up to 0.1 eV per atom above the lowest, with another gap and another ranking of the magnetic orders. In our tests against measurement, r²SCAN bound trivalent americium too weakly, by about 0.8 eV for each Am atom, and tetravalent by 0.4. So it can make americium divalent where it really isn't.", "The ground state's moments on americium are the spins alone, without the orbital moments that spin–orbit coupling brings. In trivalent americium, the usual kind, the orbital moment cancels the spin, so americium may really have no moment.", "r²SCAN puts the filled 5f levels of americium too high and the empty ones too low, so the real gap may be much wider than r²SCAN's, as it was by 1.5 to 2 eV in our tests of three dioxides.", "r²SCAN can choose the wrong magnetic order, or give one to a crystal that really has none."], "caution": "Some of these results are doubtful; see the notes after them.", "structure": {"cell": {"a": 4.864, "b": 15.49, "c": 8.065}, "sites": [["Am", "4d", 0, 0.2077, 0], ["H", "4d", 0, 0.0958, 0.3979], ["H", "4d", 0, 0.0961, 0.5975], ["C", "2a", 0, 0, 0.0942], ["C", "2a", 0, 0, 0.9002], ["C", "4e", 0.5, 0.2302, 0.8104], ["O", "4d", 0, 0.0721, 0.1651], ["O", "4d", 0, 0.0722, 0.8298], ["O", "4d", 0, 0.1313, 0.4974], ["O", "4e", 0.5, 0.191, 0.9531], ["O", "8f", 0.2671, 0.2489, 0.7484]], "relaxed_in": "r²SCAN", "starting_structure": "a guess, made by putting other elements into another crystal's structure, with its cell estimated from like compounds, by learned potentials and a fit to DFT's volumes"}, "values": {"band_gap_eV": 3.35, "gap_type": "indirect", "valence_top_at": "Γ", "conduction_bottom_at": "zone-boundary point k = (0.5, 0, 0)", "least_direct_gap_eV": 3.43, "least_direct_gap_at": "zone-boundary point k = (0.5, 1, 0)", "band_gap_with_spin_orbit_eV": null}, "ground_state": {"method": "r²SCAN", "program": "our DFT code", "energy_above_hull_meV_per_atom": 0, "band_gap_eV": 0.38, "band_gap_with_spin_orbit_eV": 0.33, "magnetic_order": "ferromagnetic", "kind_of_order_is_decided_in_this_method": false}, "notes_on_the_results": {"notes": ["Both edges belong to the majority spin.", "HSE06's state is the lower of two that were found with the d or f orbitals filled differently, by 2 meV per atom.", "HSE06 with spin–orbit coupling isn't set up here for magnets. The change that the coupling makes in r²SCAN would leave a gap of 3.30 eV, but what it does to this partly filled shell there needn't hold in HSE06.", "The remaining notes are on the crystal's structure and ground state.", "The magnetic order is undecided, since the lowest states are too close to rank with confidence.", "The gap depends on the order: in r²SCAN and on the same k-points, another state, with opposed spins and no net moment, has a gap that is 0.06 eV wider."]}, "run_times": {"this_property": ["Our DFT code, HSE06 single point with band energies, 2 runs (22 atoms, 32 k-points, bands at 2 k-points, spin-polarised): 3.2 to 7.0 min each on 16 vCPUs (Intel Xeon).", "Our DFT code, PBEsol+U single point, 3 runs (22 atoms, 9 k-points, spin-polarised): 26 to 45 s each on 4 vCPUs (Intel Xeon), summing to 1.8 min.", "Our DFT code, PBEsol+U search for the lowest filling of the orbitals (22 atoms, 9 k-points, spin-polarised, light settings): 5.5 min on 4 vCPUs (Intel Xeon).", "Together these used 3.2 vCPU-hours."]}}